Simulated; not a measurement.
{"material": "amorphous Si₇₅Al₂₅ oxynitride with 5% N", "family": "silicate glasses and oxynitrides", "design": {"base": "Si", "second": "Al", "second_percent": 25, "third": null, "third_percent": 0, "fourth": null, "fourth_percent": 0, "nitrogen": 5}, "nominal_atomic_percent": {"Al": 8.84, "N": 3.23, "O": 61.42, "Si": 26.51}, "method": "The learned potential PET-MAD-S 1.6 cooled 6 melts of about 100 atoms (starting temperature 4000 to 4400 K) at 87 to 96 K/ps, with its pressure corrected to DFT's, to 45% of their starting temperature, and then to 300 K in a few ps. r²SCAN+rVV10 then relaxed each glass's atoms and volume at 0 K. Springs kept the hot anions from pairing. So fast a quench leaves more disorder than a real glass has, and the composition may really crystallise or unmix. VASP then calculated the cells in r²SCAN+rVV10 at one k-point, without spin. A cell counts as relaxed if no force is over 0.15 eV/Å. A learned potential proposes how the ions follow a strain or a field, and directions in which it slides are pinned. That can leave one cell's modulus a fifth too high. The moduli are Voigt's averages, an upper bound. Neighbours are counted within 1.32 times the cation's usual distance to its three nearest anions, and their means are over the cations. The mean bond length averages each kind of bond's median. The formation energy is from the elements' crystals and molecules, whose runs had their own cutoff and k-meshes, with no correction. The electrons' responses are plain r²SCAN's. The spectrum is of independent electrons on a finer mesh, with the empty bands raised by HSE06's shift. Tauc's line is fitted where α is 30,000 to 200,000 per cm, and no gap is given where it ends well below the cells' lowest transitions. The index is at 633 nm, from ε∞ in a finite field, with that spectrum's dispersion.", "check_against_measurements": {"summary": "Against measurements on dense films and bulk glasses of oxides and oxynitrides, this method's mean error, and its root-mean-square error in a change, were: density 1% low and 5% (45 cases); Young's modulus 18% low and 21% (29 cases); index 1% high and 3% (34 cases); dielectric constant κ 3% low and 37% (76 cases); Tauc gap 13% low and 23% (31 cases, and 1 with no value). Over amorphous materials of all sorts, they were 1% high and 2% for 50 bond lengths, and 1% high and 13% for 53 coordination numbers. No formation energy or thermal conductivity was compared.", "properties": {"density": {"bar": "met", "least_change_taken_as_resolved": "12%"}, "Young's modulus": {"bar": "missed, with an error in a change of 21% (23% among films), against a bar of 11% and 64% for predicting no change", "least_change_taken_as_resolved": "26%"}, "refractive index": {"bar": "missed, with an error in a change of 4.1% among films, against a bar of 3.5% and 19% for predicting no change", "least_change_taken_as_resolved": "7%"}, "dielectric constant κ": {"bar": "missed, with an error in a change of 37% (45% among films), against a bar of 15% and 90% for predicting no change", "least_change_taken_as_resolved": "57%"}, "Tauc gap": {"bar": "missed, with an error in a change of 23%, against a bar of 9% and 39% for predicting no change", "least_change_taken_as_resolved": "26%"}, "mean bond length": {"bar": "missed, with an error in a change of 2.7% among films, against a bar of 2% and 22% for predicting no change", "least_change_taken_as_resolved": "4%"}, "mean coordination number": {"bar": "missed, with an error in a change of 13% (15% among films), against a bar of 10% and 69% for predicting no change", "least_change_taken_as_resolved": "17%"}}}, "density_g_per_cm3": {"mean": 2.412, "standard_error": 0.054, "cells": 6}, "youngs_modulus_gpa": {"mean": 80.224, "standard_error": 5.35, "cells": 5}, "refractive_index": {"mean": 1.536, "standard_error": 0.016, "cells": 4}, "static_dielectric_constant": {"mean": 4.835, "standard_error": 0.189, "cells": 4}, "tauc_gap_ev": {"mean": 6.258, "standard_error": 0.139, "cells": 4}, "mean_coordination": {"mean": 4.005, "standard_error": 0.011, "cells": 6}, "mean_bond_length_angstrom": {"mean": 1.661, "standard_error": 0.002, "cells": 6}, "formation_energy_ev_per_atom": {"mean": -2.865, "standard_error": 0.017, "cells": 6}, "reuss_lower_bound_on_youngs_modulus_gpa": 74.597, "neighbours": {"Al": {"N": {"number": 0.226, "median_distance_angstrom": 1.863}, "O": {"number": 3.811, "median_distance_angstrom": 1.76}}, "N": {"Al": {"number": 0.632, "median_distance_angstrom": 1.863}, "Si": {"number": 2.263, "median_distance_angstrom": 1.708}}, "O": {"Al": {"number": 0.55, "median_distance_angstrom": 1.76}, "Si": {"number": 1.602, "median_distance_angstrom": 1.62}}, "Si": {"N": {"number": 0.272, "median_distance_angstrom": 1.708}, "O": {"number": 3.722, "median_distance_angstrom": 1.62}}}, "spectrum": {"note": "Near and below the gap it includes the defect states that so fast a quench leaves.", "photon_energy_ev": [5.3, 5.8, 6.3, 6.8, 7.3, 7.8, 8.3, 8.8, 9.3], "epsilon_2": [0.018, 0.02, 0.044, 0.079, 0.164, 0.283, 0.447, 0.641, 0.874]}, "notes_on_the_results": {"remarks": ["Cell 4 gave no elastic constants. They came out unstable, which this method's noise can cause.", "HSE06's highest filled and lowest empty levels at Γ, which may be a defect's, lie 4.01, 5.60, 5.76, 5.75 eV apart in the cells. It puts the six levels on each side of the gap 1.08 eV further apart, on average, than r²SCAN does.", "Tauc's line is fitted to the cells' mean r²SCAN spectrum of independent electrons, raised by that much, where α is 30,000 to 200,000 cm⁻¹. α first reaches 10,000 cm⁻¹ at 6.35 eV and 100,000 cm⁻¹ at 8.25 eV.", "The cells' own indices are 1.491, 1.551, 1.562, 1.538, and those cells' mean density is 2.425 g/cm³."]}, "run_times": ["melt and quench on the learned potential PET-MAD-S 1.6 (with VASP's single points, to correct its pressure), 6 runs (99 to 102 atoms): 2,800 to 7,708 s each on 4 vCPUs (AMD EPYC, Intel Xeon).", "r²SCAN+rVV10 relaxation in VASP, 6 runs (99 to 102 atoms): 373 to 1,316 s each on 16 vCPUs (AMD EPYC).", "r²SCAN response to a field in VASP, 4 runs (99 atoms): 1,280 to 1,592 s each on 16 vCPUs (AMD EPYC).", "r²SCAN response to a field in VASP (again, by damped steps, as the Born charges had missed their sum rule), 3 runs (99 atoms): 1,420 to 2,184 s each on 16 vCPUs (AMD EPYC).", "r²SCAN+rVV10 force constants in VASP, 4 runs (99 atoms): 484 to 595 s each on 16 vCPUs (AMD EPYC, Intel Xeon).", "r²SCAN+rVV10 elastic constants in VASP, 5 runs (99 to 102 atoms): 884 to 1,182 s each on 16 vCPUs (AMD EPYC).", "HSE06 levels in VASP, 4 runs (99 atoms): 92 to 196 s each on 16 vCPUs (AMD EPYC).", "r²SCAN optical spectrum in VASP, 4 runs (99 atoms): 510 to 707 s each on 16 vCPUs (AMD EPYC).", "r²SCAN+rVV10 elastic constants in VASP, with no result: 1,281 s on 16 vCPUs (AMD EPYC)."]}